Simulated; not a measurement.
{"formula": "CaEuRh2Sn4", "space_group": "Amm2", "property": "magnetic ground state among collinear orders", "method": {"name": "r²SCAN", "program": "dft", "known_error": "On compounds whose moments are Eu's in our tests, it told rightly whether a magnet has a net moment or is an antiferromagnet in 40 of 65, gave a net moment to 25 of the 51 antiferromagnets, and gave moments to all 6 that have no magnetic order. Its competing phases and elements may have used any of our builds. Put on one zero, their energies agreed within 0.13 meV per atom in nine of ten, but about one magnetic run in fifty ended in another state."}, "notes": ["The moments are spins alone, and a site's is that within a sphere whose radius is about 0.4 of its atom's shortest bond.", "The values with spin–orbit coupling rest on a further run, with no atom moved and the spins started along c. All the others leave it out.", "r²SCAN puts Eu's filled 4f levels too high, which narrows the gap of a compound of divalent Eu or closes it, and its volume can be 5% too small.", "r²SCAN can choose the wrong magnetic order in a metal."], "caution": "Some of these results are doubtful; see the notes after them.", "values": {"magnetic_order": "antiferromagnetic", "kind_of_order_is_decided_in_this_method": false, "net_moment_μB_per_formula_unit": 0.0, "site_moments_μB": {"Eu": [6.77, -6.77]}, "with_spin_orbit": {"sizes_of_spin_moments_μB": {"Eu": 6.72}}, "without_it_on_the_same_k_points": {"sizes_of_spin_moments_μB": {"Eu": 6.76}}, "list_of_orders": [{"order": "the ground state's order (spins opposed in all of the Eu–Eu pairs at 4.39 Å, half at 5.97 Å and all at 7.46 Å)", "energy_meV_per_magnetic_atom": -1.4}, {"order": "spins opposed in none of the Eu–Eu pairs at 4.39 Å, all at 5.97 Å and all at 7.46 Å", "energy_meV_per_magnetic_atom": -1.0}, {"order": "parallel spins", "energy_meV_per_magnetic_atom": 0}, {"order": "spins opposed in none of the Eu–Eu pairs at 4.39 Å, all at 5.97 Å and none at 7.46 Å", "energy_meV_per_magnetic_atom": 0.4}]}, "structure": {"cell": {"a": 7.462, "b": 4.388, "c": 11.095}, "sites": [["Ca", "2a", 0, 0, 0], ["Eu", "2b", 0.5, 0, 0.1299], ["Rh", "2a", 0, 0, 0.2747], ["Rh", "2b", 0.5, 0, 0.8552], ["Sn", "4c", 0.201, 0, 0.7134], ["Sn", "4c", 0.2969, 0, 0.4183]], "relaxed_in": "r²SCAN", "starting_structure": "a calculated one from the Open Quantum Materials Database"}, "ground_state": {"method": "r²SCAN", "program": "dft", "energy_above_hull_meV_per_atom": 1}, "notes_on_the_results": {"notes": ["By their coarse meshes of k-points, the list's energies can be several meV off.", "The magnetic order is undecided, since the lowest states are too close to rank with confidence. One of them has a net moment of 6.9 μB per formula unit, and the values are for another. Spins are opposed in all of the Eu–Eu pairs at 4.39 Å and in half at 5.97 Å. The spins form alternating (111) layers, 3.6 Å apart.", "This is the lowest state found from six collinear starts. The list's distances and energies, per Eu, are from rougher runs with fewer k-points, on the structure relaxed from parallel spins. With the full k-points, and relaxed only where that promised a gain, this state lies 1.8 meV per Eu below parallel spins. Relaxing this order promised next to no gain, so its structure is the one to which the parallel start relaxed. The list leaves out further states, from +1.2 up."]}}